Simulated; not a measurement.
{"formula": "Y4CuAg3", "space_group": "P4/mmm", "property": "optical response and colour of a metal", "method": {"name": "r²SCAN", "program": "dft", "known_error": "In our tests on 21 metals, its reflectance near 633 nm missed the measured one by 4 percentage points in the median, but by 19 to 28 in copper, TiN and AuAl₂, and in an earlier test by 38 in VN."}, "notes": ["The spectrum is that of independent particles, without local fields or spin–orbit coupling. The free electrons' damping isn't calculated, but taken as 0.1 eV. The transitions between bands are smeared by 0.1 eV, and their lifetimes, which would smooth peaks and dips, are left out.", "A reflectance is a flat surface's at normal incidence, and the colour is that of its mirror reflection in daylight. They and ε are means over polarisations. The film is free-standing and has that mean ε, and the sunlight is AM1.5G. The sphere is far smaller than the wavelength, and a value for a range is a mean over photon energy.", "r²SCAN puts the filled d bands of Ag too high, so any transitions from them begin too low, in a true metal by some tenths of an eV.", "The lowest plasmon is taken as the first energy at which ε₁ rises through zero with an ε₂ under 2, or under 5 if that zero is sharp. The strongest peak of energy loss can lie far higher. Over 8 eV ε₁ often grazes zero, so the plasmon can be many eV wide, and another zero could have counted. Its energy hasn't been tested against measurement."], "structure": {"cell": {"a": 3.58, "c": 14.402}, "sites": [["Y", "2g", 0, 0, 0.1163], ["Y", "2g", 0, 0, 0.3726], ["Cu", "1c", 0.5, 0.5, 0], ["Ag", "1d", 0.5, 0.5, 0.5], ["Ag", "2h", 0.5, 0.5, 0.2452]], "relaxed_in": "r²SCAN", "starting_structure": "a calculated one from the Alexandria database"}, "values": {"unscreened_plasma_energy_of_free_electrons_eV": 4.74, "least_unscreened_plasma_energy_over_polarisations_eV": 4.49, "polarisation_of_plasmon_and_onset": "none, as they are those of the mean ε", "lowest_plasmon_eV": 11.56, "interband_onset_eV": null, "reflectance_percent": {"450 nm": 36, "550 nm": 38, "633 nm": 51, "650 nm": 54}, "permittivity_at_633_nm": {"ε1": -3.7, "ε2": 6.2}, "interband_ε2": {"0.5 eV": 56, "0.75 eV": 52, "1 eV": 26, "1.25 eV": 11, "1.5 eV": 6.7, "2 eV": 5.9, "3 eV": 5.6, "5 eV": 6.2}, "plasmonic_quality_−ε1/ε2_at_633_nm": 0.6, "colour_CIELAB": {"L*": 70, "a*": 7, "b*": 7, "C*": 10}, "sunlight_absorbed_by_an_opaque_piece_percent": 38, "daylight_through_a_10_nm_film_percent": 52, "width_of_hyperbolic_range_eV": 0.0, "absorption_of_a_small_sphere_in_water_um2_per_um3": {"400 to 700 nm": 33, "700 to 1350 nm": 7.1}, "mean_interband_ε2_from_800_to_2500_nm": 29}, "ground_state": {"method": "r²SCAN", "program": "dft", "energy_above_hull_meV_per_atom": 8, "magnetic_order": "none"}, "notes_on_the_results": {"notes": ["The free electrons' plasma energy is 4.74 eV (4.9 across c and 4.5 along c). The mean ε₁ first rises through zero at 2.82 eV, but with an ε₂ of 6.2 that is too damped to count as a plasmon. The lowest zero that is sharp, or has little loss, is the plasmon at 11.56 eV.", "Up to 8 eV, the mean ε₂ of the transitions between bands has local peaks of 8.9 at 4.3 eV and 7.2 at 5.9 eV. It is already over 1 at 0.3 eV, the lowest energy that is looked at, so no onset is given. A clear window, in which it stays under 1 just above the plasmon, is looked for only where the plasmon lies under 5 eV.", "Between 0.5 and 5 eV, a small sphere of it in water absorbs with its most prominent peak at 2.84 eV, where its cross-section for each volume is 37 μm² per μm³ and ε is 0.07 + 6.0i. By 5 eV that cross-section has risen further, to 73. The sphere's plasmon needs ε₁ near −3.5 and a small ε₂.", "From 4.36 eV to 4.47 eV, ε₁ is negative for one polarisation and positive for another. But to count as hyperbolic it has to be larger in size than ε₂ in both, and no such range is 0.05 eV wide. Within that stretch it comes nearest at 4.44 eV, where ε is 0.32 + 9.1i across c and −0.27 + 8.1i along c."]}, "run_times": {"this_property": ["r²SCAN single point with independent-particle optics (8 atoms, 324 k-points, 162-point k-mesh for the optics, 136 bands, k·p interpolation between the k-points): 76 s on 4 vCPUs (AMD EPYC)."]}}